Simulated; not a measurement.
{"formula": "BaSrMgAsP", "space_group": "Cmc2_1", "property": "piezoelectric response", "method": {"name": "r²SCAN+rVV10, from the Berry phases and stresses of strained cells, the Born charges and the vibrations at Γ, at 0 K, with the response to a field in r²SCAN", "program": "dft", "known_error": "In our tests of r²SCAN on three crystals like wurtzite, d₃₃ was 2 to 20% from the measured one, and a soft crystal's coefficients, or those whose electrons' and atoms' parts largely cancel, can be much further off."}, "notes": ["The coefficients are the independent ones of one domain, in Voigt's notation, with x along a and y in the plane of a and b. e is for a held strain, and d for a free crystal. Both change sign in the inverted crystal.", "The remaining notes are on the crystal's structure and ground state.", "The gap in r²SCAN+rVV10 is typically 20 to 30% too narrow, by our tests."], "values": {"largest_longitudinal_e_C_per_m2": 0.69, "largest_longitudinal_d_pC_per_N": 20.9, "largest_shear_d_pC_per_N": 28.8, "size_of_hydrostatic_d_pC_per_N": 6.6, "largest_longitudinal_g_mV_m_per_N": 138, "largest_thickness_coupling_k2_percent": 6.4, "largest_shear_thickness_coupling_k2_percent": 10.4, "largest_clamped_film_e31f_C_per_m2": 0.84, "largest_harvesting_figure_GPa": 5.1, "e_C_per_m2": {"e15": 0.08, "e24": 0.29, "e31": -0.01, "e32": 0.45, "e33": -0.69}, "d_pC_per_N": {"d15": 2.2, "d24": 11.2, "d31": 0.8, "d32": 13.5, "d33": -20.9}, "elastic_constants_GPa": {"C11": 95.6, "C12": 31.2, "C13": 24.2, "C22": 79.0, "C23": 30.6, "C33": 53.6, "C44": 26.3, "C55": 34.3, "C66": 35.7}}, "structure": {"cell": {"a": 4.484, "b": 17.455, "c": 7.426}, "sites": [["Ba", "4a", 0, 0.1996, 0], ["Sr", "4a", 0, 0.0311, 0.3045], ["Mg", "4a", 0, 0.409, 0.155], ["As", "4a", 0, 0.1649, 0.5683], ["P", "4a", 0, 0.4462, 0.5091]], "relaxed_in": "r²SCAN+rVV10", "starting_structure": "a calculated one from the Open Quantum Materials Database"}, "ground_state": {"method": "r²SCAN+rVV10", "program": "dft", "energy_above_hull_meV_per_atom": 3, "magnetic_order": "none"}, "notes_on_the_results": {"notes": ["The longitudinal e is largest in size along c, at −0.69 C/m². Of that, −0.05 comes from the electrons with the atoms held, and −0.64 from the atoms' shifts, to which the vibration at 122 cm⁻¹ (65% As and 24% Ba, by kinetic energy) gives −0.35.", "A plate's most nearly longitudinal thickness vibration has a coupling k² of up to 6.4%, with the plate's normal along c. Along it, the static permittivity with the cell held is 14.8, and the stiffness against stretching is 54 GPa. A shear thickness vibration's k² is up to 10.4%, with the normal along (x, y, z) = (0.00, 0.50, 0.86). Its motion is along (x, y, z) = (0.00, 0.76, −0.65), with an e of 0.53 C/m² in size and a stiffness at zero field of 18.2 GPa. The static permittivity along that normal is 15.1.", "In a film that its substrate holds in the plane, the transverse coefficient e₃₁,f, which is the charge on its faces for a stretch in the plane, is up to 0.84 C/m² in size, with the film's normal along c. With that normal, e₃₁,f is +0.84 C/m² for a stretch along (x, y, z) = (0.00, 1.00, 0.00), against +0.31 for one across that. Of the +0.84, +0.02 comes from the electrons with the atoms held, and +0.82 from the atoms' shifts. The harvesting figure e₃₁,f²/ε is up to 5.1 GPa, with the normal along c, where the film's relative permittivity is 15.8.", "In size, the largest longitudinal d is 20.9 pC/N, along c. The largest voltage coefficient g of a plate with electrodes on its faces, which is d over the free crystal's permittivity, both along its normal, is 138 mV m/N, along c. The largest shear coefficient of any cut is 28.8 pC/N in size, with the field along (x, y, z) = (0.00, 0.54, 0.84), and the shear in a plane that contains the field. The hydrostatic coefficient, which is the polarisation that an equal pressure on all sides gives, is 6.6 pC/N in size. For a field along the polar axis, in whichever sense gives the larger result, the least of the three principal strain coefficients is −13.5 pC/N."]}, "run_times": {"this_property": ["r²SCAN+rVV10 finite-difference Γ-point phonons with their ground state (10 atoms, 120 k-points): 3.0 min on 16 vCPUs (Intel Xeon).", "r²SCAN DFPT permittivity and Born charges with their ground state (10 atoms, 120 k-points, further k-points of its own for the field's response): 97 s on 16 vCPUs (Intel Xeon).", "r²SCAN+rVV10 single point with Berry-phase polarisation, 7 runs (10 atoms, 320 k-points): 10 to 22 s each on 16 vCPUs (AMD EPYC), summing to 1.8 min.", "Together these used 1.7 vCPU-hours."]}}